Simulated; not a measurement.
{"formula": "CoTiF6", "space_group": "R-3", "property": "electronic permittivity and Born charges", "method": {"name": "HSE06 perturbation theory, with the ions held, on the structure from r²SCAN+U (U = 2.3 eV on Co and 1.4 eV on Ti), in its magnetic order and averaged over that order's domains", "program": "dft", "known_error": "In our tests of HSE06 on 15 magnetic insulators, beside four in which it gave no value or didn't finish, the electronic permittivity was typically 6% from the measured one, and no crystal's mean error was much over 10%, except in two compounds of Eu, whose values were 20 and 51% too high."}, "notes": ["The indices and the reflectance, at normal incidence, hold well below the gap and above the vibrations, and the polarisability is by Clausius and Mossotti's relation. A single permittivity is a mean over directions, and the single index and the reflectance follow from the mean electronic permittivity. The principal indices are listed lowest first, and the birefringence is their spread.", "Tensors have x along a and y in the plane of a and b, and a Born tensor is that of the atom at its site's listed position, with a row for each direction of the field.", "The structure's stability wasn't tested in HSE06.", "The remaining notes are on the crystal's structure and ground state.", "In our tests on five chlorides and bromides, the gap in r²SCAN with a U was up to 1.5 eV too narrow. We have tested no fluoride, whose gap may be several eV too narrow.", "r²SCAN+U can choose the wrong magnetic order, or give one to a crystal that really has none."], "values": {"electronic_permittivity": 2.47, "refractive_index": 1.57, "principal_refractive_indices": [1.567, 1.567, 1.579], "birefringence": 0.013, "reflectance_below_the_gap": 0.049, "electronic_polarisability_Å3_per_formula_unit": 8.21, "electronic_permittivity_tensor": [[2.45, 0, 0], [0, 2.45, 0], [0, 0, 2.49]], "born_charges_e": [{"site": "Co", "mean": 2.54, "tensor": [[2.48, -0.3, 0], [0.3, 2.48, 0], [0, 0, 2.67]]}, {"site": "Ti", "mean": 4.83, "tensor": [[4.81, 0.4, 0], [-0.4, 4.81, 0], [0, 0, 4.88]]}, {"site": "F", "mean": -1.23, "tensor": [[-1.33, -0.57, 0.67], [-0.54, -1.1, 0.54], [0.68, 0.57, -1.26]]}]}, "structure": {"cell": {"a": 5.193, "c": 13.442}, "sites": [["Co", "3a", 0, 0, 0], ["Ti", "3b", 0, 0, 0.5], ["F", "18f", 0.0161, 0.4011, 0.2472]], "relaxed_in": "r²SCAN+U (U = 2.3 eV on Co and 1.4 eV on Ti)", "starting_structure": "a calculated one, made by putting other elements into a structure from the Materials Project or the Crystallography Open Database and relaxing it with the learned potential PET-OMat"}, "ground_state": {"method": "r²SCAN+U", "program": "dft", "energy_above_hull_meV_per_atom": 0, "magnetic_order": "antiferromagnetic"}, "run_times": {"this_property": ["HSE06 single point (16 atoms, 18 k-points, spin-polarised): 2.4 min on 16 vCPUs (Intel Xeon).", "HSE06 DFPT permittivity and Born charges with their ground state (16 atoms, 18 k-points, further k-points of its own for the field's response, spin-polarised): 8.8 min on 16 vCPUs (Intel Xeon).", "Together these used 3.0 vCPU-hours."]}}